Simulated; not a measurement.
{"subject": "Diffusion of one Cu adatom on Ti(0001) under 1.5% of biaxial compression", "series": ["Adatoms on Ti(0001) under 1.5% of biaxial compression, in which the adatom changes", "Cu adatoms on Ti(0001), under strain, in which the biaxial strain changes"], "substrate": "The cell has Ti₆₄ and one adatom, in 11.43 × 11.43 Å at 60°, and is 22.2 Å high. It was cut from the hcp crystal (a = 2.901 Å in PBEsol, and r²SCAN+rVV10's c/a of 1.580), with close-packed rows along x, and its lowest 32 atoms are held. In PBEsol the slab's moments of over 0.3 μB are all parallel. The clean slab was relaxed in each semilocal method, also from one random shake, which found nothing lower by over 0.02 eV. No other reconstruction was tried, whatever the real face does.", "method": {"PBEsol": "Plane-wave PAW in the DFT code, with a cutoff of 420 eV (the middle of a smooth one), 3 × 3 k-points centred on Γ, Gaussian smearing of 0.15 eV extrapolated to zero, and a dipole correction. Spin is collinear, with a free moment. Each site and saddle is converged to 0.03 eV/Å on DFT's own forces, and each saddle's DFT curvature along its path is negative or nearly zero, unless a doubt says otherwise. Forces had an SCF tolerance of 1e-6 eV an atom, which is looser than the default. Each energy had the default, and the program's search for lower electronic states. In a magnetic slab that search keeps the order of the slab's moments.", "r²SCAN+rVV10": "Converged in the same way at its own lattice constant (+0.9%), with a cutoff of 450 eV. Its points began at PBEsol's, and it had no search of its own for other sites or paths.", "RPBE": "Converged in the same way at its own lattice constant (+2.3%), with a cutoff of 420 eV. PBEsol's points didn't give its barriers, so it had a search of its own, from those paths.", "search": "The learned potential PET-MAD-S v1.6.0 and then PET-OMAD-S v1.0.0, corrected to this case's 11 PBEsol points, proposed the structures. From 6 unlike places it found 1 site and traced 1 path between sites, and 5 exchanges with one surface atom, of which DFT followed the lowest if it came within about 0.6 eV of the hops. Every energy here is DFT's, but which sites a saddle joins, and the stability of each point in other directions, rest on that corrected potential. An exchange that DFT didn't follow can still end far below the adatom's lowest site.", "left_out": "The energies have no zero-point or thermal part, and no spin–orbit coupling. The cell is neutral, and the surface has no defects but those named."}, "known_errors": ["No measurement on a strained, capped, alloyed or partly covered metal was compared. Against 87 measured barriers on flat faces, mostly of metals, r²SCAN+rVV10's median error is 26% (0.08 eV), more often too high than too low, which misses our mark of 20%. Between cases that share an adatom or a substrate and differ by over 0.1 eV, it has the right order in 169 of 186 pairs, with a mean error of 47% of the mean difference. The measurements have errors too, and those of different laboratories sometimes differ severalfold. On the 67 that all three have, the median errors are 25% in r²SCAN+rVV10, 26% in PBEsol and 19% in RPBE.", "Against 26 measured adsorption energies of metal atoms, nearly all on metals, r²SCAN+rVV10's median error is 26% (0.53 eV; always guessing the measured median gives 15%), and it binds too strongly in 21. That misses our mark of 10%.", "A harder search from other starts, begun on another potential, was made for 24 random cases of this sort. It changed none of 31 barriers by over 0.03 eV, and 2 more had a value in only one of the searches. Rearranged structures are only met by chance, and it met one over 0.1 eV below the usual search's lowest in 1 of those cases. In one its lowest site was 1.6 eV (20%) higher.", "In 15 random cases on flat metals, two more layers with a finer k-mesh and more vacuum changed barriers by a mean of 0.01 eV (2% of their mean size) and at most 0.03 eV, and adsorption energies by a mean of 0.04 eV (1% or less of their mean size) and at most 0.14 eV. In 1 case the larger cell gave no barrier. In one more the two cells' lowest sites were unlike structures, 2.8 eV apart.", "In 11 random cases on flat metals, a wider cell changed barriers by a mean of 0.01 eV (3% of their mean size) and at most 0.07 eV, and adsorption energies by a mean of 0.04 eV (1% of their mean size) and at most 0.11 eV. In one more the two cells' lowest sites were unlike structures, 1.1 eV apart."], "meanings": "An adsorption energy is from the clean slab and the free atom, and is negative where the atom binds. A barrier for hopping is the highest saddle on the lowest route that was found from the adatom's lowest site to a copy of it, less that site's energy. A structure counts as rearranged, and not as a site, if an atom of the slab has left its place, or if the adatom lies over 2 Å below where it would touch the slab from above (by covalent radii).", "doubts": ["Some of these results are doubtful; see the notes after them."], "energies_eV": {"barrier for hopping, in the easiest direction": {"PBEsol": 0.029, "RPBE": 0.02}, "adsorption energy": {"PBEsol": -3.923, "r²SCAN+rVV10": -3.643, "RPBE": -3.066}}, "not_found": ["r²SCAN+rVV10 has no barrier for hopping in the easiest direction, as it puts the saddle's structure 0.002 eV below the site's."], "agreement_between_methods": ["The barrier for hopping spans 0.009 eV among these 2 methods, or 37% of their mean size.", "The adsorption energy spans 0.857 eV among these 3 methods, or 24% of their mean size.", "They agree on the sign of each energy that more than one of them gives."], "rates_per_second": {"about": "At 25, 100, 250 and 400 °C, for crossing one copy of that saddle from the site that its barrier counts from, by transition-state theory with no tunnelling or recrossing. Every method takes PBEsol's prefactors, which treat the adatom alone, on a held slab, as a quantum harmonic oscillator. The prefactors haven't been checked against measurements, and an error of 0.1 eV in a barrier changes a rate 49-fold at 25 °C and 5.6-fold at 400 °C.", "hopping, in the easiest direction": {"prefactor": "2.2e12, 2.2e12, 2.2e12, 2.2e12 (from vibrations of 2.2, 2.3 and 5.1 THz at the site, and 2.4 and 5.1 THz across the saddle)", "note": "The barrier is under 3 kT from 25 °C in PBEsol and RPBE. The motion is then no longer by separate hops, and the rate is only a scale.", "PBEsol": "7.0e11, 8.8e11, 1.1e12, 1.3e12", "RPBE": "1.0e12, 1.2e12, 1.4e12, 1.5e12", "fastest_over_slowest": "1.4, 1.3, 1.2, 1.2"}}, "routes_in_PBEsol": {"barrier for hopping, in the easiest direction": "Routes of this height span the whole plane. On the corrected potential one of them has 1 move, of 2.9 Å, and advances by (-2.9, 0.0) Å."}, "sites_and_saddles_in_PBEsol": {"lowest site": {"place": "an fcc hollow (above no atom of the second layer)", "nearest_neighbours_A": "2 Ti at 2.51, 1 Ti at 2.52", "height_over_the_clean_slab's_outermost_atom_A": 1.79, "most_displaced_atom_of_the_slab": "Ti, by 0.12 Å", "adatom's_Hirshfeld_moment_muB_along_the_top_layer's": 0.02, "change_in_the_work_function_eV": -0.09, "atoms_around_the_adatom_A": "Cu 0.00 0.00 0.00; Ti -0.01 -1.68 -1.87; Ti 1.45 0.86 -1.87; Ti -1.47 0.85 -1.86; Ti 2.81 -1.61 -1.69; Ti -2.82 -1.61 -1.69; Ti -0.01 3.26 -1.69"}, "saddle of the hop": {"energy_over_the_lowest_site_eV": 0.029, "place": "an hcp hollow (above an atom of the second layer)", "nearest_neighbours_A": "2 Ti at 2.50, 1 Ti at 2.56", "height_over_the_clean_slab's_outermost_atom_A": 1.82, "most_displaced_atom_of_the_slab": "Ti, by 0.12 Å", "adatom's_Hirshfeld_moment_muB_along_the_top_layer's": 0.02, "change_in_the_work_function_eV": -0.09, "adatom's_rough_share_of_the_motion_along_the_path": 0.68, "atoms_around_the_adatom_A": "Cu 0.00 0.00 0.00; Ti 1.45 -0.71 -1.91; Ti -1.46 -0.70 -1.91; Ti 0.00 1.77 -1.85; Ti 0.00 -3.14 -1.71; Ti 2.85 1.77 -1.73; Ti -2.85 1.77 -1.73; Ti 0.00 0.14 -4.06"}}, "in_the_other_searches": {"RPBE": {"lowest site": {"place": "an hcp hollow (above an atom of the second layer)", "nearest_neighbours_A": "3 Ti at 2.59", "size_of_the_adatom's_moment_muB": 0.1}, "saddle of the easiest hop": {"place": "a bridge", "nearest_neighbours_A": "2 Ti at 2.52, 1 Ti at 2.93", "size_of_the_adatom's_moment_muB": 0.1}}}, "clean_surface": {"work_function_eV": {"PBEsol": 4.54, "r²SCAN+rVV10": 4.06, "RPBE": 4.06}, "top_layer's_d_band_centre_from_the_Fermi_level_eV": {"PBEsol": {"Ti": 1.08}}, "largest_Hirshfeld_moment_of_an_atom_muB": {"PBEsol": 0.66, "r²SCAN+rVV10": 1.59, "RPBE": 1.11}}, "free_atom": {"moment_muB": {"PBEsol": 1.0, "r²SCAN+rVV10": 1.0, "RPBE": 1.0}}, "notes_on_the_results": {"doubts": ["For the lowest site, saddle of the hop and clean slab, the program warned in PBEsol that it couldn't confirm the electronic state as the lowest."]}, "run_times": ["r²SCAN+rVV10 relaxation of a bulk metal in the DFT code (2 atoms): 12 s on 8 vCPUs (AMD EPYC).", "r²SCAN+rVV10 relaxation of a clean slab (64 atoms): 1,261 s on 16 vCPUs (AMD EPYC).", "PBEsol relaxation of a bulk metal in the DFT code (2 atoms): 9 s on 8 vCPUs (AMD EPYC).", "PBEsol relaxation of a clean slab, 2 runs (64 atoms): 81 to 819 s each on 16 vCPUs (AMD EPYC, Intel Xeon).", "search for sites and paths on the learned potential PET-MAD-S v1.6.0 (65 atoms): 479 s on 8 vCPUs (AMD EPYC).", "PBEsol single points that steer the search in the DFT code, 3 runs (65 atoms): 193 to 350 s each on 16 vCPUs (Intel Xeon, Intel Xeon 6975P-C).", "search for sites and paths on the learned potential PET-OMAD-S v1.0.0, corrected to the DFT points so far, 5 runs (65 atoms): 104 to 301 s each on 8 vCPUs (AMD EPYC, Intel Xeon).", "PBEsol points that settle a minimum, and its search for lower states, in the DFT code (65 atoms): 689 s on 16 vCPUs (Intel Xeon).", "PBEsol points that settle a saddle, and its search for lower states, in the DFT code (65 atoms): 571 s on 16 vCPUs (AMD EPYC).", "PBEsol single point of a clean slab, with the search for lower states, in the DFT code (64 atoms): 470 s on 16 vCPUs (AMD EPYC).", "PBEsol states of a free atom in the DFT code (1 atoms): 11 s on 8 vCPUs (AMD EPYC).", "PBEsol single points for the adatom's vibrations in the DFT code, 2 runs (65 atoms): 551 to 1,128 s each on 16 vCPUs (AMD EPYC, Intel Xeon).", "r²SCAN+rVV10 single point of a clean slab, with the search for lower states, in the DFT code (64 atoms): 1,100 s on 16 vCPUs (AMD EPYC 9755).", "r²SCAN+rVV10 states of a free atom in the DFT code (1 atoms): 31 s on 8 vCPUs (AMD EPYC).", "r²SCAN+rVV10 points that settle a minimum, and its search for lower states, in the DFT code (65 atoms): 742 s on 16 vCPUs (Intel Xeon).", "r²SCAN+rVV10 points that settle a saddle, and its search for lower states, in the DFT code (65 atoms): 1,029 s on 16 vCPUs (Intel Xeon).", "RPBE relaxation of a bulk metal in the DFT code (2 atoms): 9 s on 8 vCPUs (AMD EPYC).", "RPBE relaxation of a clean slab, 2 runs (64 atoms): 89 to 348 s each on 16 vCPUs (AMD EPYC, Intel Xeon).", "RPBE single point of a clean slab, with the search for lower states, in the DFT code (64 atoms): 494 s on 16 vCPUs (Intel Xeon).", "RPBE states of a free atom in the DFT code (1 atoms): 11 s on 8 vCPUs (AMD EPYC).", "RPBE points that settle a minimum, and its search for lower states, in the DFT code, 2 runs (65 atoms): 600 to 2,141 s each on 16 vCPUs (AMD EPYC 9755, Intel Xeon).", "RPBE points that settle a saddle, and its search for lower states, in the DFT code (65 atoms): 1,207 s on 16 vCPUs (Intel Xeon 6975P-C).", "RPBE single points that steer the search in the DFT code (65 atoms): 222 s on 16 vCPUs (Intel Xeon)."]}